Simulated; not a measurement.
{"formula": "FrLiMgPo2", "space_group": "I-4m2", "property": "relaxed structure and formation energy", "method": {"name": "r²SCAN+rVV10", "program": "our DFT code", "known_error": "On compounds with a large volume per atom in our tests, it missed measured formation enthalpies by 0.06 eV per atom and volumes by 1.7% on average."}, "notes": ["A learned potential took the relaxation's first steps, and DFT finished it. No distortion of lower symmetry was looked for, except any that an order of spins or orbitals brings, so the crystal may be unstable against one.", "The values with spin–orbit coupling rest on a further run, with no atom moved. All the others leave it out. In our tests on six compounds, our DFT code and VASP differed by 0.01 eV per atom on average in the coupling's effect on the formation energy.", "The hull is built from a list of measured and predicted phases of these elements, in the same method. Most of those were relaxed by a learned potential and then loosely by DFT, which in a few left the potential's cell as it was.", "The density takes Po's mass number as 209.", "Our list of phases has no other structure of this formula, so none was compared.", "Nearly all the compounds of Fr and Po from which the hull is built are copies of like elements' compounds, so a missing competing phase is likelier than usual.", "Polonium and francium have no stable isotopes, so this crystal is radioactive.", "Without spin–orbit coupling, the gap in r²SCAN+rVV10 of a compound of Pb, Bi or Po can be far wider than the real one, as it is in PbTe and Bi₂Te₃.", "With spin–orbit coupling a gap in r²SCAN+rVV10 is usually too narrow, so it needn't be nearer the real one than the gap without."], "structure": {"cell": {"a": 4.742, "c": 16.035}, "sites": [["Fr", "2a", 0, 0, 0], ["Li", "2c", 0, 0.5, 0.25], ["Mg", "2d", 0, 0.5, 0.75], ["Po", "4e", 0, 0, 0.3545]], "relaxed_in": "r²SCAN+rVV10", "before_relaxation": {"source": "a guess, made by putting other elements into another crystal's structure, with its cell estimated from like compounds, by learned potentials and a fit to DFT's volumes", "space_group": "I-4m2", "cell": {"a": 4.793, "c": 16.146}, "sites": [["Fr", "2a", 0, 0, 0], ["Li", "2c", 0, 0.5, 0.25], ["Mg", "2d", 0, 0.5, 0.75], ["Po", "4e", 0, 0, 0.3543]]}}, "values": {"formation_energy_eV_per_atom": -1.044, "energy_above_hull_meV_per_atom": 0, "band_gap_eV": 1.96, "gap_is_direct": true, "least_direct_gap_eV": 1.96, "density_g_per_cm3": 6.19, "volume_Å3_per_atom": 36.05, "magnetic_order": "none", "formation_energy_with_spin_orbit_eV_per_atom": -0.96, "band_gap_with_spin_orbit_eV": 1.26, "least_direct_gap_with_spin_orbit_eV": 1.26, "dimensions_of_bonding": 3, "is_polar": false, "nearest_neighbours_Å": {"Li–Po": 2.9, "Mg–Po": 2.9, "Fr–Po": 4.08}, "neighbours": {"Fr": "8 Po at 4.08 Å, 4 Li at 4.66 Å, 4 Mg at 4.66 Å and 4 Fr at 4.74 Å", "Li": "4 Po at 2.90 Å and 4 Mg at 3.35 Å", "Mg": "4 Po at 2.90 Å and 4 Li at 3.35 Å", "Po": "2 Li at 2.90 Å, 2 Mg at 2.90 Å and 4 Fr at 4.08 Å"}, "lowest_mixture_of_other_formulas": [{"formula": "Fr2Mg3Po4", "space_group": "Ibam", "share_of_atoms": 0.6, "formation_energy_eV_per_atom": -0.978, "structure_is_by_analogy": true}, {"formula": "Li2Po", "space_group": "Fm-3m", "share_of_atoms": 0.2, "formation_energy_eV_per_atom": -0.981, "structure_is_by_analogy": true}, {"formula": "FrLiPo", "space_group": "P4/nmm", "share_of_atoms": 0.2, "formation_energy_eV_per_atom": -1.07, "structure_is_by_analogy": true}], "energy_above_that_mixture_meV_per_atom": -47}, "notes_on_the_results": {"notes": ["The formation energy is relative to bcc Fr (a calculated form, as the solid has never been made), bcc Li, hcp Mg and simple cubic Po.", "The relaxed crystal is itself among the listed phases, one built by analogy with a form of CsLiMgTe₂.", "No moments survive from a start with parallel spins.", "The band gap is direct, at Γ. The valence bands are as high at a point near k = (0.1, 0.1, 0), to within 0.01 eV. Here k is in the reciprocal axes of the conventional cell."]}, "run_times": {"relaxation_and_ground_state": ["The learned potential PET-MAD, first guess at the structure, which DFT may not use (5 atoms): 19 s on 4 vCPUs (AMD EPYC).", "Our DFT code, r²SCAN+rVV10 single point, 2 runs (5 atoms): 11 s (36 k-points) and 42 s (75 k-points, spin-polarised) on 4 vCPUs (Intel Xeon).", "Our DFT code, r²SCAN+rVV10 relaxation, 2 runs (5 atoms): 1.8 min (243 k-points, 6 steps) and 2.3 min (75 k-points, 13 steps) on 4 vCPUs (Intel Xeon).", "Our DFT code, r²SCAN+rVV10 single point with band energies, 3 runs (5 atoms, 75 k-points): from 16 s (bands at 10 k-points) to 25 s (bands at 39 k-points) on 4 vCPUs (Intel Xeon), summing to 59 s.", "Our DFT code, r²SCAN+rVV10+SOC single point with band energies (5 atoms, 36 k-points, bands at 9 k-points): 54 s on 4 vCPUs (Intel Xeon).", "Our DFT code, r²SCAN+rVV10+SOC single point with band energies (5 atoms, 36 k-points, with a search for the band edges over many further k-points): 49 s on 16 vCPUs (Intel Xeon).", "Together these used 42 vCPU-minutes."]}}